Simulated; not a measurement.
{"formula": "Li4Ca2MgSi2N6", "space_group": "C2/m", "property": "Seebeck coefficient against doping and temperature", "of": {"carriers": "holes"}, "method": {"name": "Boltzmann equation at a constant relaxation time, on r²SCAN's bands with spin–orbit coupling", "program": "The DFT code and BoltzTraP2 26.3.1", "known_error": "In our only tests with gaps over 1 eV in r²SCAN, on three oxides and TiCoSb, whose gaps reach 2.2 eV, it fell short of all 14 measured coefficients, typically by a third."}, "notes": ["BoltzTraP2 interpolated the bands from 373 k-points that symmetry leaves distinct, and misses further points near the edges by about 1 meV.", "Each mass is that of one parabolic band with as many holes and the same conductivity or Seebeck coefficient.", "The values without an axis are for grains of all orientations side by side. In so low a symmetry the axes are the conductivity's principal ones, which are found anew at each doping and temperature.", "While one sign of carrier conducts, the coefficient depends on how the relaxation time changes with energy, and not on its length. The second set of values has scattering in proportion to the density of states, which in doped crystals missed measurements by more, nearly always falling short, and sometimes had the wrong sign.", "Doping only moves the Fermi level in the static crystal's bands, which is crude at 10²¹ per cm³. Phonon drag and polarons are left out, and whether the crystal can be so doped or so heated isn't calculated.", "The remaining notes are on the crystal's structure and ground state.", "The gap in r²SCAN is typically 20 to 30% too narrow, by our tests."], "caution": "Some of these results are doubtful; see the notes after them.", "structure": {"cell": {"a": 5.876, "b": 9.774, "c": 5.597, "beta": 94.88}, "sites": [["Li", "8j", 0.1611, 0.1711, 0.6244], ["Ca", "4g", 0, 0.3221, 0], ["Mg", "2a", 0, 0, 0], ["Si", "4i", 0.3213, 0, 0.3674], ["N", "4i", 0.378, 0, 0.6873], ["N", "8j", 0.1776, 0.1442, 0.2521]], "relaxed_in": "r²SCAN", "starting_structure": "a calculated one from the Materials Project"}, "values": {"net_doping_per_cm3": [1e+18, 1e+19, 1e+20, 1e+21], "seebeck_coefficient_microvolt_per_K": {"300 K": [682, 484, 292, 126], "600 K": [773, 575, 378, 187], "900 K": [812, 614, 415, 219]}, "seebeck_coefficient_with_scattering_by_density_of_states_microvolt_per_K": {"300 K": [594, 396, 207, 72], "600 K": [711, 513, 317, 142], "900 K": [768, 570, 372, 183]}, "seebeck_coefficient_by_axis_microvolt_per_K": {"best conducting": {"300 K": [662, 464, 272, 152], "600 K": [801, 603, 406, 213], "900 K": [833, 635, 436, 236]}, "second": {"300 K": [669, 471, 278, 105], "600 K": [751, 553, 355, 164], "900 K": [797, 598, 400, 206]}, "third": {"300 K": [732, 534, 340, 118], "600 K": [759, 561, 362, 168], "900 K": [793, 595, 397, 202]}}, "conductivity_over_relaxation_time_1e18_per_ohm_m_s": {"300 K": [0.013, 0.13, 1.3, 11], "600 K": [0.01, 0.1, 1.0, 9.3], "900 K": [0.0083, 0.083, 0.83, 7.8]}, "conductivity_over_relaxation_time_by_axis_1e18_per_ohm_m_s": {"best conducting": {"300 K": [0.016, 0.15, 1.5, 13], "600 K": [0.012, 0.12, 1.2, 12], "900 K": [0.011, 0.11, 1.1, 11]}, "second": {"300 K": [0.014, 0.14, 1.4, 11], "600 K": [0.0093, 0.093, 0.92, 7.9], "900 K": [0.007, 0.07, 0.69, 6.2]}, "third": {"300 K": [0.0097, 0.098, 0.99, 10], "600 K": [0.0092, 0.092, 0.91, 7.8], "900 K": [0.0069, 0.069, 0.68, 6.2]}}, "fermi_level_below_the_valence_band_top_eV": {"300 K": [-0.14, -0.08, -0.01, 0.07], "600 K": [-0.34, -0.22, -0.1, 0.03], "900 K": [-0.57, -0.39, -0.21, -0.01]}, "conductivity_mass_in_electron_masses": {"300 K": [2.2, 2.2, 2.2, 2.5], "600 K": [2.8, 2.8, 2.8, 3.0], "900 K": [3.4, 3.4, 3.4, 3.6]}, "seebeck_mass_in_electron_masses": {"300 K": [4.3, 4.3, 4.4, 4.8], "600 K": [4.4, 4.4, 4.4, 4.3], "900 K": [3.9, 3.9, 3.9, 3.8]}, "highest_power_factor_over_relaxation_time_1e10_W_per_m_K2_s": {"300 K": 18, "600 K": 32, "900 K": 37}, "doping_at_that_power_factor_per_cm3": {"300 K": 8e+20, "600 K": 1e+21, "900 K": 1e+21}, "seebeck_coefficient_at_that_power_factor_microvolt_per_K": {"300 K": 143, "600 K": 187, "900 K": 219}, "gap_of_these_bands_eV": 3.8}, "ground_state": {"method": "r²SCAN", "program": "dft", "energy_above_hull_meV_per_atom": 0, "magnetic_order": "none"}, "notes_on_the_results": {"notes": ["The bands have a gap of 3.80 eV, against a gap of 3.80 eV without spin–orbit coupling.", "Within 0.3 eV of their top, the valence bands have maxima at a point near k = (0.25, 1, 0.21) (2 valleys), at a point near k = (0.43, 0.01, 0.22) (2 valleys, 0.05 eV lower), at a point near k = (0.69, 0, −0.18) (2 valleys, 0.23 eV lower) and at the zone-boundary point k = (0, 0, 0.5) (one valley, 0.28 eV lower). Here k is in the reciprocal axes of the conventional cell. Valleys with a barrier of under 15 meV between them count as one.", "The highest power factor is sought among the dopings of 10¹⁷ to 10²¹ per cm³ that give the coefficient the carriers' own sign, and leave the Fermi level within 0.5 eV of the gap. At 600 and 900 K it is still rising at one of those limits."]}, "run_times": {"this_property": ["r²SCAN+SOC single point with band energies, 3 runs (15 atoms, 60 k-points): from 17 s (bands at 77 k-points) to 45 s (bands at 256 k-points) on 16 vCPUs (AMD EPYC), summing to 79 s.", "BoltzTraP2, band interpolation and Boltzmann transport (15 atoms, 11 bands, 373 irreducible k-points): 6 s on 4 vCPUs (Intel Xeon).", "BoltzTraP2, band interpolation and search for valleys (15 atoms, 11 bands, 373 irreducible k-points): 3 s on 4 vCPUs (Intel Xeon).", "Together these used 22 vCPU-minutes."]}}